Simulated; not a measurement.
{"formula": "Cs2RbZrCl6", "space_group": "R-3m", "property": "refractive index and optical absorption", "method": {"name": "r²SCAN+rVV10 by independent particles, moved to HSE06's gap, without excitons, local fields, phonons or spin–orbit coupling", "program": "dft", "known_error": "We have no test on magnets, and in our tests on 54 other crystals with direct gaps over 1.2 eV, it missed the refractive index measured below the gap by 3% on average."}, "notes": ["The onsets share the error of HSE06's gap. We have no test on such magnets, and in our tests on 44 magnetic insulators of 3d metals HSE06 missed the measured gap by 0.7 eV on average.", "Coordinates of k are in the reciprocal axes of the conventional cell.", "The remaining notes are on the crystal's structure and ground state.", "Without a U, the gap in r²SCAN+rVV10 of a compound with moments on an open d shell can be several times too narrow.", "r²SCAN+rVV10 can choose the wrong magnetic order, or give one to a crystal that really has none."], "caution": "Some of these results are doubtful; see the notes after them.", "structure": {"cell": {"a": 8.022, "c": 18.589}, "sites": [["Cs", "6c", 0, 0, 0.2553], ["Rb", "3a", 0, 0, 0], ["Zr", "3b", 0, 0, 0.5], ["Cl", "18h", 0.1513, 0.8487, 0.5763]], "relaxed_in": "r²SCAN+rVV10", "starting_structure": "a calculated one from the Open Quantum Materials Database"}, "values": {"refractive_index_at_long_wavelengths": 1.71, "electronic_permittivity": 2.92, "refractive_index_at_589_nm": 1.59, "birefringence_at_long_wavelengths": 0.022, "birefringence_at_589_nm": 0.008, "abbe_number": null, "onset_of_direct_absorption_at_1_per_μm_eV": 1.66, "onset_above_band_gap_eV": 0.17, "onset_of_direct_absorption_at_10_per_μm_eV": 1.66, "direct_absorption_at_589_nm_per_μm": 0, "efficiency_of_an_ideal_solar_cell_0.5_μm_thick_by_direct_absorption_percent": 6.2}, "ground_state": {"method": "r²SCAN+rVV10", "program": "dft", "energy_above_hull_meV_per_atom": 65, "magnetic_order": "ferromagnetic", "kind_of_order_is_decided_in_this_method": false}, "notes_on_the_results": {"notes": ["Every transition is moved up by 1.03 eV, which makes the least direct gap 1.66 eV, as in HSE06. The band gap in HSE06 is 1.50 eV, and without phonons nothing is absorbed between the two.", "The transition across r²SCAN+rVV10's least direct gap, at a point near k = (0, 0.42, 0.15), is weak: its Kane energy 2|p|²/m is 0.03 eV, as a mean over polarisations (0.00 across c and 0.09 along c). No transition at that point up to 3.0 eV higher has a mean Kane energy of 1 eV. But absorption is strong just above that gap, so the transition across the least direct gap doesn't describe the edge.", "Up to 9 eV, the mean ε₂, smoothed by 0.1 eV, has peaks of 0.46 at 5.2 eV, 2.4 at 6.6 eV and 1.2 at 7.5 eV.", "The mean index rises by 0.2357 from 656 to 486 nm, for an Abbe number of 2.5, which doesn't count, since the crystal absorbs at or near those wavelengths.", "Sunlight (AM1.5G) offers 29.1 mA/cm² above the band gap of 1.50 eV, of which a film 500 nm thick on a mirror, with no reflection at its front, absorbs 5.8 by direct transitions. With only the radiative loss of a perfect absorber with that gap, a film's efficiency would be 6.2%. That is as uncertain as the absorption near the edge.", "The shift exceeds the gap that it corrects, so the strength of the absorption near the edge is uncertain. Where that absorption is strong, the index is uncertain too, even at long wavelengths. In a magnet one shift for all transitions is crude, and those within an ion's own shell, which colour many such crystals, are missing.", "The remaining notes are on the crystal's structure and ground state.", "The crystal's relaxation began in space group Fm-3m with 10 atoms in the primitive cell, and didn't keep that symmetry.", "The magnetic order is undecided, since the lowest states are too close to rank with confidence. The spins lie 7.7 Å or more apart and hardly couple, so they would be paramagnetic at all but the lowest temperatures."]}, "run_times": {"this_property": ["HSE06 single point with band energies (10 atoms, 3×3×3 k-mesh, bands at 5 k-points, spin-polarised): 21 s on 16 vCPUs (AMD EPYC).", "r²SCAN+rVV10 single point with independent-particle optics (10 atoms, 5×5×5 k-mesh, 106 bands, k·p interpolation between the k-points, spin-polarised): 25 s on 16 vCPUs (AMD EPYC).", "r²SCAN+rVV10 single point with independent-particle optics (10 atoms, 5×5×5 k-mesh, 1 k-point for the optics, 23 empty bands, spin-polarised): 14 s on 16 vCPUs (AMD EPYC).", "Together these used 16 vCPU-minutes."]}}